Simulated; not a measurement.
{"series": "exchange with a surface group, as the crystal changes (reaction: BCl₃(g) + H* → BCl₂* + HCl(g); face: (001)-2×1; cover of the other sites: H)", "what_changes": "the crystal", "about": "These values are gathered from the members' own records, and the series may have further members that aren't given here. A pair of members is compared in the methods that have both. The methods disagree on it if two put it in opposite orders, each by more than any stated margin, and it's otherwise too close to tell if one is within that margin. Signs are counted likewise. A percentage is null where the mean size is within the margin. Agreement between methods doesn't show that they're right.", "quantities": [{"quantity": "the barrier from the lowest earlier minimum on the surface to the saddle, in eV", "methods_and_checks": ["Plane-wave PAW DFT on slabs in the DFT code, with no zero-point terms. A learned potential proposed the structures, r²SCAN+rVV10 converged them, and any other method is a single point on those. This sort of step hasn't been checked against measurements. Where 17 of our saddles' energies from the gas were set against experiments, mostly for small molecules on silicon and metals, r²SCAN+rVV10 was off by 0.38 eV on average (70% of their mean size), and too low in 16. On the same structures the error was 0.30 eV (55%) in rev-vdW-DF2, 0.28 eV (51%) in RPBE. RPBE has no dispersion term, so can put a state that dispersion binds, as it does a large adsorbed molecule, far too high. The methods' agreement is therefore also counted without it. A value “on a cluster” is a hybrid's on the slab, corrected to the named method on a cluster that is cut from it, and so isn't independent of that hybrid's."], "members": [{"member": "Ge, at a surface Ge atom", "r²SCAN+rVV10": 1.35, "CCSD(T) on a cluster": 1.5, "HSE06-D3(BJ)": 1.4, "rev-vdW-DF2": 1.3, "RPBE": 1.28, "ωB97M-V": 1.55}, {"member": "Si, at a surface Si atom", "r²SCAN+rVV10": 1.45, "CCSD(T) on a cluster": 1.72, "HSE06-D3(BJ)": 1.45, "rev-vdW-DF2": 1.38, "RPBE": 1.75, "ωB97M-V": 1.74}], "agreement": {"margin": 0.03, "all methods but CCSD(T) on a cluster and RPBE": {"on_each_member's_sign": {"agree": 2, "disagree": 0}, "on_each_pair's_order": {"agree": 1, "disagree": 0}}, "all methods": {"on_each_member's_sign": {"agree": 2, "disagree": 0}, "on_each_pair's_order": {"agree": 1, "disagree": 0}}, "HSE06-D3(BJ) against r²SCAN+rVV10": {"on_each_member's_sign": {"agree": 2, "disagree": 0}, "on_each_pair's_order": {"agree": 1, "disagree": 0}, "mean_difference": 0.025, "mean_absolute_difference_as_percent_of_the_mean_size": 1.8, "mean_absolute_difference_in_changes_between_members_as_percent_of_their_mean_size": 50.0}, "rev-vdW-DF2 against r²SCAN+rVV10": {"on_each_member's_sign": {"agree": 2, "disagree": 0}, "on_each_pair's_order": {"agree": 1, "disagree": 0}, "mean_difference": -0.06, "mean_absolute_difference_as_percent_of_the_mean_size": 4.3, "mean_absolute_difference_in_changes_between_members_as_percent_of_their_mean_size": 20.0}, "ωB97M-V against r²SCAN+rVV10": {"on_each_member's_sign": {"agree": 2, "disagree": 0}, "on_each_pair's_order": {"agree": 1, "disagree": 0}, "mean_difference": 0.245, "mean_absolute_difference_as_percent_of_the_mean_size": 17.5, "mean_absolute_difference_in_changes_between_members_as_percent_of_their_mean_size": 90.0}, "CCSD(T) on a cluster against r²SCAN+rVV10": {"on_each_member's_sign": {"agree": 2, "disagree": 0}, "on_each_pair's_order": {"agree": 1, "disagree": 0}, "mean_difference": 0.21, "mean_absolute_difference_as_percent_of_the_mean_size": 15.0, "mean_absolute_difference_in_changes_between_members_as_percent_of_their_mean_size": 120.0}, "RPBE against r²SCAN+rVV10": {"on_each_member's_sign": {"agree": 2, "disagree": 0}, "on_each_pair's_order": {"agree": 1, "disagree": 0}, "mean_difference": 0.115, "mean_absolute_difference_as_percent_of_the_mean_size": 13.2, "mean_absolute_difference_in_changes_between_members_as_percent_of_their_mean_size": 370.0}}}, {"quantity": "the largest rise on the whole way from the reactants to the products, any desorption included, in eV", "methods_and_checks": ["Plane-wave PAW DFT on slabs in the DFT code, with no zero-point terms. A learned potential proposed the structures, r²SCAN+rVV10 converged them, and any other method is a single point on those. This sort of step hasn't been checked against measurements. Where 17 of our saddles' energies from the gas were set against experiments, mostly for small molecules on silicon and metals, r²SCAN+rVV10 was off by 0.38 eV on average (70% of their mean size), and too low in 16. On the same structures the error was 0.30 eV (55%) in rev-vdW-DF2, 0.28 eV (51%) in RPBE. RPBE has no dispersion term, so can put a state that dispersion binds, as it does a large adsorbed molecule, far too high. The methods' agreement is therefore also counted without it. A value “on a cluster” is a hybrid's on the slab, corrected to the named method on a cluster that is cut from it, and so isn't independent of that hybrid's."], "members": [{"member": "Ge, at a surface Ge atom", "r²SCAN+rVV10": 1.35, "CCSD(T) on a cluster": 1.5, "HSE06-D3(BJ)": 1.4, "rev-vdW-DF2": 1.3, "RPBE": 1.76, "ωB97M-V": 1.55}, {"member": "Si, at a surface Si atom", "r²SCAN+rVV10": 1.45, "CCSD(T) on a cluster": 1.72, "HSE06-D3(BJ)": 1.45, "rev-vdW-DF2": 1.38, "RPBE": 1.95, "ωB97M-V": 1.74}], "agreement": {"margin": 0.03, "all methods but CCSD(T) on a cluster and RPBE": {"on_each_member's_sign": {"agree": 2, "disagree": 0}, "on_each_pair's_order": {"agree": 1, "disagree": 0}}, "all methods": {"on_each_member's_sign": {"agree": 2, "disagree": 0}, "on_each_pair's_order": {"agree": 1, "disagree": 0}}, "HSE06-D3(BJ) against r²SCAN+rVV10": {"on_each_member's_sign": {"agree": 2, "disagree": 0}, "on_each_pair's_order": {"agree": 1, "disagree": 0}, "mean_difference": 0.025, "mean_absolute_difference_as_percent_of_the_mean_size": 1.8, "mean_absolute_difference_in_changes_between_members_as_percent_of_their_mean_size": 50.0}, "rev-vdW-DF2 against r²SCAN+rVV10": {"on_each_member's_sign": {"agree": 2, "disagree": 0}, "on_each_pair's_order": {"agree": 1, "disagree": 0}, "mean_difference": -0.06, "mean_absolute_difference_as_percent_of_the_mean_size": 4.3, "mean_absolute_difference_in_changes_between_members_as_percent_of_their_mean_size": 20.0}, "ωB97M-V against r²SCAN+rVV10": {"on_each_member's_sign": {"agree": 2, "disagree": 0}, "on_each_pair's_order": {"agree": 1, "disagree": 0}, "mean_difference": 0.245, "mean_absolute_difference_as_percent_of_the_mean_size": 17.5, "mean_absolute_difference_in_changes_between_members_as_percent_of_their_mean_size": 90.0}, "CCSD(T) on a cluster against r²SCAN+rVV10": {"on_each_member's_sign": {"agree": 2, "disagree": 0}, "on_each_pair's_order": {"agree": 1, "disagree": 0}, "mean_difference": 0.21, "mean_absolute_difference_as_percent_of_the_mean_size": 15.0, "mean_absolute_difference_in_changes_between_members_as_percent_of_their_mean_size": 120.0}, "RPBE against r²SCAN+rVV10": {"on_each_member's_sign": {"agree": 2, "disagree": 0}, "on_each_pair's_order": {"agree": 1, "disagree": 0}, "mean_difference": 0.455, "mean_absolute_difference_as_percent_of_the_mean_size": 32.5, "mean_absolute_difference_in_changes_between_members_as_percent_of_their_mean_size": 90.0}}}, {"quantity": "the saddle's energy from the gas, in eV", "methods_and_checks": ["Plane-wave PAW DFT on slabs in the DFT code, with no zero-point terms. A learned potential proposed the structures, r²SCAN+rVV10 converged them, and any other method is a single point on those. This sort of step hasn't been checked against measurements. Where 17 of our saddles' energies from the gas were set against experiments, mostly for small molecules on silicon and metals, r²SCAN+rVV10 was off by 0.38 eV on average (70% of their mean size), and too low in 16. On the same structures the error was 0.30 eV (55%) in rev-vdW-DF2, 0.28 eV (51%) in RPBE. RPBE has no dispersion term, so can put a state that dispersion binds, as it does a large adsorbed molecule, far too high. The methods' agreement is therefore also counted without it. A value “on a cluster” is a hybrid's on the slab, corrected to the named method on a cluster that is cut from it, and so isn't independent of that hybrid's."], "members": [{"member": "Ge, at a surface Ge atom", "r²SCAN+rVV10": 1.05, "CCSD(T) on a cluster": 1.26, "HSE06-D3(BJ)": 0.97, "rev-vdW-DF2": 1.01, "RPBE": 1.76, "ωB97M-V": 1.3}, {"member": "Si, at a surface Si atom", "r²SCAN+rVV10": 1.19, "CCSD(T) on a cluster": 1.4, "HSE06-D3(BJ)": 1.1, "rev-vdW-DF2": 1.12, "RPBE": 1.95, "ωB97M-V": 1.42}], "agreement": {"margin": 0.03, "all methods but CCSD(T) on a cluster and RPBE": {"on_each_member's_sign": {"agree": 2, "disagree": 0}, "on_each_pair's_order": {"agree": 1, "disagree": 0}}, "all methods": {"on_each_member's_sign": {"agree": 2, "disagree": 0}, "on_each_pair's_order": {"agree": 1, "disagree": 0}}, "HSE06-D3(BJ) against r²SCAN+rVV10": {"on_each_member's_sign": {"agree": 2, "disagree": 0}, "on_each_pair's_order": {"agree": 1, "disagree": 0}, "mean_difference": -0.085, "mean_absolute_difference_as_percent_of_the_mean_size": 7.6, "mean_absolute_difference_in_changes_between_members_as_percent_of_their_mean_size": 7.1}, "rev-vdW-DF2 against r²SCAN+rVV10": {"on_each_member's_sign": {"agree": 2, "disagree": 0}, "on_each_pair's_order": {"agree": 1, "disagree": 0}, "mean_difference": -0.055, "mean_absolute_difference_as_percent_of_the_mean_size": 4.9, "mean_absolute_difference_in_changes_between_members_as_percent_of_their_mean_size": 21.4}, "ωB97M-V against r²SCAN+rVV10": {"on_each_member's_sign": {"agree": 2, "disagree": 0}, "on_each_pair's_order": {"agree": 1, "disagree": 0}, "mean_difference": 0.24, "mean_absolute_difference_as_percent_of_the_mean_size": 21.4, "mean_absolute_difference_in_changes_between_members_as_percent_of_their_mean_size": 14.3}, "CCSD(T) on a cluster against r²SCAN+rVV10": {"on_each_member's_sign": {"agree": 2, "disagree": 0}, "on_each_pair's_order": {"agree": 1, "disagree": 0}, "mean_difference": 0.21, "mean_absolute_difference_as_percent_of_the_mean_size": 18.7, "mean_absolute_difference_in_changes_between_members_as_percent_of_their_mean_size": 0.0}, "RPBE against r²SCAN+rVV10": {"on_each_member's_sign": {"agree": 2, "disagree": 0}, "on_each_pair's_order": {"agree": 1, "disagree": 0}, "mean_difference": 0.735, "mean_absolute_difference_as_percent_of_the_mean_size": 65.6, "mean_absolute_difference_in_changes_between_members_as_percent_of_their_mean_size": 35.7}}}, {"quantity": "the adsorption energy, in eV", "methods_and_checks": ["Plane-wave PAW DFT on slabs in the DFT code, with no zero-point terms. A learned potential proposed the structures, r²SCAN+rVV10 converged them, and any other method is a single point on those. This sort of step hasn't been checked against measurements. Where 17 of our saddles' energies from the gas were set against experiments, mostly for small molecules on silicon and metals, r²SCAN+rVV10 was off by 0.38 eV on average (70% of their mean size), and too low in 16. On the same structures the error was 0.30 eV (55%) in rev-vdW-DF2, 0.28 eV (51%) in RPBE. RPBE has no dispersion term, so can put a state that dispersion binds, as it does a large adsorbed molecule, far too high. The methods' agreement is therefore also counted without it. A value “on a cluster” is a hybrid's on the slab, corrected to the named method on a cluster that is cut from it, and so isn't independent of that hybrid's."], "members": [{"member": "Ge, at a surface Ge atom", "r²SCAN+rVV10": -0.3, "CCSD(T) on a cluster": -0.24, "HSE06-D3(BJ)": -0.43, "rev-vdW-DF2": -0.29, "RPBE": 0.48, "ωB97M-V": -0.25}, {"member": "Si, at a surface Si atom", "r²SCAN+rVV10": -0.26, "CCSD(T) on a cluster": -0.31, "HSE06-D3(BJ)": -0.36, "rev-vdW-DF2": -0.26, "RPBE": 0.2, "ωB97M-V": -0.32}], "agreement": {"margin": 0.03, "all methods but CCSD(T) on a cluster and RPBE": {"on_each_member's_sign": {"agree": 2, "disagree": 0}, "on_each_pair's_order": {"agree": 0, "disagree": 1}}, "all methods": {"on_each_member's_sign": {"agree": 0, "disagree": 2}, "on_each_pair's_order": {"agree": 0, "disagree": 1}}, "HSE06-D3(BJ) against r²SCAN+rVV10": {"on_each_member's_sign": {"agree": 2, "disagree": 0}, "on_each_pair's_order": {"agree": 1, "disagree": 0}, "mean_difference": -0.115, "mean_absolute_difference_as_percent_of_the_mean_size": 41.1, "mean_absolute_difference_in_changes_between_members_as_percent_of_their_mean_size": 75.0}, "rev-vdW-DF2 against r²SCAN+rVV10": {"on_each_member's_sign": {"agree": 2, "disagree": 0}, "on_each_pair's_order": {"agree": 0, "disagree": 0, "too_close_to_tell": 1}, "mean_difference": 0.005, "mean_absolute_difference_as_percent_of_the_mean_size": 1.8, "mean_absolute_difference_in_changes_between_members_as_percent_of_their_mean_size": 25.0}, "ωB97M-V against r²SCAN+rVV10": {"on_each_member's_sign": {"agree": 2, "disagree": 0}, "on_each_pair's_order": {"agree": 0, "disagree": 1}, "mean_difference": -0.005, "mean_absolute_difference_as_percent_of_the_mean_size": 19.6, "mean_absolute_difference_in_changes_between_members_as_percent_of_their_mean_size": 275.0}, "CCSD(T) on a cluster against r²SCAN+rVV10": {"on_each_member's_sign": {"agree": 2, "disagree": 0}, "on_each_pair's_order": {"agree": 0, "disagree": 1}, "mean_difference": 0.005, "mean_absolute_difference_as_percent_of_the_mean_size": 19.6, "mean_absolute_difference_in_changes_between_members_as_percent_of_their_mean_size": 275.0}, "RPBE against r²SCAN+rVV10": {"on_each_member's_sign": {"agree": 0, "disagree": 2}, "on_each_pair's_order": {"agree": 0, "disagree": 1}, "mean_difference": 0.62, "mean_absolute_difference_as_percent_of_the_mean_size": 221.4, "mean_absolute_difference_in_changes_between_members_as_percent_of_their_mean_size": 800.0}}}, {"quantity": "the reaction energy, in eV", "methods_and_checks": ["Plane-wave PAW DFT on slabs in the DFT code, with no zero-point terms. A learned potential proposed the structures, r²SCAN+rVV10 converged them, and any other method is a single point on those. This sort of step hasn't been checked against measurements. Where 17 of our saddles' energies from the gas were set against experiments, mostly for small molecules on silicon and metals, r²SCAN+rVV10 was off by 0.38 eV on average (70% of their mean size), and too low in 16. On the same structures the error was 0.30 eV (55%) in rev-vdW-DF2, 0.28 eV (51%) in RPBE. RPBE has no dispersion term, so can put a state that dispersion binds, as it does a large adsorbed molecule, far too high. The methods' agreement is therefore also counted without it. A value “on a cluster” is a hybrid's on the slab, corrected to the named method on a cluster that is cut from it, and so isn't independent of that hybrid's."], "members": [{"member": "Ge, at a surface Ge atom", "r²SCAN+rVV10": 0.51, "CCSD(T) on a cluster": 0.4, "HSE06-D3(BJ)": 0.37, "rev-vdW-DF2": 0.48, "RPBE": 0.75, "ωB97M-V": 0.48}, {"member": "Si, at a surface Si atom", "r²SCAN+rVV10": 0.59, "CCSD(T) on a cluster": 0.49, "HSE06-D3(BJ)": 0.43, "rev-vdW-DF2": 0.53, "RPBE": 0.83, "ωB97M-V": 0.55}], "agreement": {"margin": 0.03, "all methods but CCSD(T) on a cluster and RPBE": {"on_each_member's_sign": {"agree": 2, "disagree": 0}, "on_each_pair's_order": {"agree": 1, "disagree": 0}}, "all methods": {"on_each_member's_sign": {"agree": 2, "disagree": 0}, "on_each_pair's_order": {"agree": 1, "disagree": 0}}, "HSE06-D3(BJ) against r²SCAN+rVV10": {"on_each_member's_sign": {"agree": 2, "disagree": 0}, "on_each_pair's_order": {"agree": 1, "disagree": 0}, "mean_difference": -0.15, "mean_absolute_difference_as_percent_of_the_mean_size": 27.3, "mean_absolute_difference_in_changes_between_members_as_percent_of_their_mean_size": 25.0}, "rev-vdW-DF2 against r²SCAN+rVV10": {"on_each_member's_sign": {"agree": 2, "disagree": 0}, "on_each_pair's_order": {"agree": 1, "disagree": 0}, "mean_difference": -0.045, "mean_absolute_difference_as_percent_of_the_mean_size": 8.2, "mean_absolute_difference_in_changes_between_members_as_percent_of_their_mean_size": 37.5}, "ωB97M-V against r²SCAN+rVV10": {"on_each_member's_sign": {"agree": 2, "disagree": 0}, "on_each_pair's_order": {"agree": 1, "disagree": 0}, "mean_difference": -0.035, "mean_absolute_difference_as_percent_of_the_mean_size": 6.4, "mean_absolute_difference_in_changes_between_members_as_percent_of_their_mean_size": 12.5}, "CCSD(T) on a cluster against r²SCAN+rVV10": {"on_each_member's_sign": {"agree": 2, "disagree": 0}, "on_each_pair's_order": {"agree": 1, "disagree": 0}, "mean_difference": -0.105, "mean_absolute_difference_as_percent_of_the_mean_size": 19.1, "mean_absolute_difference_in_changes_between_members_as_percent_of_their_mean_size": 12.5}, "RPBE against r²SCAN+rVV10": {"on_each_member's_sign": {"agree": 2, "disagree": 0}, "on_each_pair's_order": {"agree": 1, "disagree": 0}, "mean_difference": 0.24, "mean_absolute_difference_as_percent_of_the_mean_size": 43.6, "mean_absolute_difference_in_changes_between_members_as_percent_of_their_mean_size": 0.0}}}]}